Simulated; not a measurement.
{"formula": "La5Ga2Te2", "space_group": "Cmce", "property": "magnetic moments under pressure", "method": {"name": "r²SCAN+rVV10, from cells of slightly less and more volume with the shape and atoms relaxed, at 0 K", "program": "dft", "known_error": "In our tests of r²SCAN on three strongly magnetic metals, the net moment's fall with pressure was within 12% of the measured one in two of them, but three times too small in YFe₂, and in 29 crystals whose d ln m/d ln V was 1 or more, another meta-GGA found no magnetic order in half, and typically differed by a factor of two in the rest."}, "notes": ["The values leave out spin–orbit coupling.", "The remaining notes are on the crystal's structure and ground state.", "r²SCAN+rVV10 can give a metal moments that are too large, or that the real one lacks, and can choose the wrong order."], "structure": {"cell": {"a": 16.098, "b": 8.388, "c": 8.325}, "sites": [["La", "4a", 0, 0, 0], ["La", "16g", 0.1289, 0.1726, 0.3293], ["Ga", "8f", 0, 0.116, 0.6165], ["Te", "8d", 0.2054, 0, 0]], "relaxed_in": "r²SCAN+rVV10", "starting_structure": "a calculated one from the Alexandria database"}, "values": {"log_moment_slope_with_log_volume": 1.16, "hydrostatic_bulk_modulus_GPa": 51.9}, "ground_state": {"method": "r²SCAN+rVV10", "program": "dft", "energy_above_hull_meV_per_atom": 19, "magnetic_order": "ferromagnetic"}, "notes_on_the_results": {"notes": ["With 2% less and more volume (steps of 0.02 in ln V), and the shape and atoms relaxed, in the same magnetic order, the pressure changes by +1.08 and −1.00 GPa, which is a bulk modulus of 51.9 GPa. Each 1% of volume changes a by 0.34%, b by 0.31% and c by 0.35%.", "The integral of the spin density's size, which is 0.36 μB per atom, changes by −2.71% when squeezed and by +1.95% when stretched, so d ln m/d ln V is 1.16. The net moment changes by −0.066 and +0.043 μB per formula unit."]}, "run_times": {"this_property": ["r²SCAN+rVV10 relaxation in a fixed cell, 6 runs (18 atoms, 180 k-points, spin-polarised): from 92 s (1 step) to 4.8 min (3 steps) on 16 vCPUs (Intel Xeon), summing to 20 min."]}}